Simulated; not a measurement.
{"formula": "KHo(CO3)2", "space_group": "C2/c", "property": "band gap", "method": {"name": "HSE06, without phonons or spin–orbit coupling", "program": "our DFT code"}, "notes": ["Real 4f levels can lie within the gap, and absorb light below it.", "Coordinates of k are in the reciprocal axes of the conventional cell.", "The remaining notes are on the crystal's structure and ground state.", "Ho is calculated as trivalent, with its 4f electrons held in the core, so their moment and levels are left out. Its PAW file is pslibrary's, regenerated with an added f projector that was set by agreement with VASP."], "structure": {"cell": {"a": 8.352, "b": 9.504, "c": 6.882, "beta": 110.04}, "sites": [["K", "4e", 0, 0.1221, 0.25], ["Ho", "4e", 0, 0.5928, 0.25], ["C", "8f", 0.2304, 0.3747, 0.2533], ["O", "8f", 0.0835, 0.3824, 0.1033], ["O", "8f", 0.1742, 0.2315, 0.7264], ["O", "8f", 0.2329, 0.0221, 0.6193]], "relaxed_in": "r²SCAN", "starting_structure": "a calculated one from the Materials Project"}, "values": {"band_gap_eV": 6.28, "gap_type": "direct", "valence_top_at": "zone-boundary point k = (0, 1, 0)", "conduction_bottom_at": "zone-boundary point k = (0, 1, 0)", "least_direct_gap_eV": 6.28}, "ground_state": {"method": "r²SCAN", "program": "our DFT code", "energy_above_hull_meV_per_atom": 0, "band_gap_eV": 4.99, "magnetic_order_without_4f_moments": "none"}, "notes_on_the_results": {"on_the_method": {"known_error": "In our tests on 19 crystals other than halides to which it gave over 6 eV, HSE06 missed the measured gap, mostly an edge of absorption, by 0.65 eV on average, and was usually too narrow."}}, "run_times": {"this_property": ["Our DFT code, HSE06 single point with band energies (20 atoms, 3×3×3 k-mesh, bands at 5 k-points): 72 s on 16 vCPUs (AMD EPYC)."]}}